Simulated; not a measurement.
{"property": "adsorption energy", "adsorbate": "SiCl4", "adsorbate_name": "silicon tetrachloride", "adsorbate_formula": "Cl4Si", "surface": "bare Pt(111)", "series": ["Adsorption of the chlorosilanes on bare Pt(111), changing the number of Cl", "Adsorption of the methylchlorosilanes on bare Pt(111), changing the number of Cl", "Adsorption of the compounds SiX4 on bare Pt(111), changing the ligands", "Adsorption of the compounds MCl4 on bare Pt(111), changing the central atom M", "Adsorption of SiCl4 on the close-packed faces of bare metals, changing the metal"], "definition": "The energy of the slab with one adsorbate, less those of the relaxed clean slab and the free adsorbate, so that a negative one means binding. It has no zero-point, thermal or spin–orbit term.", "method": "Plane-wave PAW DFT, with a dipole correction and Gaussian smearing of 0.2 eV, extrapolated to none. r²SCAN+rVV10 relaxed the slabs at a cutoff of 570 eV with a Γ-centred 3×3 mesh. rev-vdW-DF2 and vdW-DF2 each relaxed the lowest structure and its references again, with no search of its own (so a looser form may be lower in it) and with the slab scaled to its own lattice, at 510 eV (570 for vdW-DF2). The free adsorbate is in a box, at Γ with 0.01 eV of smearing. The DFT code's cutoffs are the middle of a smooth edge, and its single points have its search for lower electronic states. The slab's runs have no spin.", "slab": "The slab was cut from the bulk crystal, with 4 atomic layers. The lowest 2 are held at the bulk's places. Its cell has 64 Pt, and one adsorbate on one side, which is 0.94 per nm².", "search": "The learned potential PET-MAD with D3 and another learned potential proposed poses from 208 starts and 48 further moves. DFT took a few steps in 6 trials, and went on to relax 3. The search was for the whole molecule, and didn't look for its reactions, whose products may lie much lower. Whichever whole structure was lowest was relaxed further, with a tolerance of 0.005 eV/Å, and 1 that then reacted was dropped, with any similar ones. Starts were put in contact, so a barrier may lie between the gas and a structure here.", "known_errors": "Against 16 measured energies of NH₃ and small organic molecules on Cu, Ag, Au and Pt, r²SCAN+rVV10 failed our check. It missed them by 0.22 eV on average (31% of their mean), always binding too strongly, and changes between like cases by 0.22 eV (42%). The other methods' errors in the energies were 11% in rev-vdW-DF2, 34% in vdW-DF2 and 55% in RPBE (4 cases). None of those adsorbates had Cl or Si. Against the RPA on its own structures, on Cu, Ru, Mo and TiN, r²SCAN+rVV10 bound molecules more strongly by 0.42 eV on average (44%, in 38 cases), and atoms and radicals by 0.45 eV (12%, in 17). rev-vdW-DF2 did so by 21% and 13%. In 70 random cases, two searches that were at least as thorough as this one differed by over 0.05 eV in five (by up to 1.2 eV, or about 50%), and in a sixth only one of them found a minimum with the molecule whole. So a lower structure is missed in a few per cent or more. In 25 cases, 1.3 to 2 times the area moved the energy by 0.02 eV on average (1%), and 0.19 at most. On ten metallic faces two more held layers moved CO's and O's energies by 0.06 eV on average (2%), and by 0.13 at most.", "notes": ["The energies here count from the unsheared slab, with the crystal's own stacking."], "adsorption_energy_eV": {"r²SCAN+rVV10": -0.7, "rev-vdW-DF2": -0.52, "vdW-DF2": -0.46}, "agreement": "The 3 functionals agree on the sign. They span 0.24 eV, or 34% of r²SCAN+rVV10's value.", "lower_product_from_another_start": {"about": "So in r²SCAN+rVV10 the whole adsorbate is at best metastable. The barrier to this wasn't calculated and may be high, and other products may lie lower.", "binding": "It is split into Cl3Si (bonded to the surface's Pt) and Cl (bonded to the surface's Pt). Within the adsorbate 1 Si–Cl bond opened.", "energy_from_the_same_zero_eV": {"r²SCAN+rVV10": -1.83, "rev-vdW-DF2": -1.48, "vdW-DF2": -1.02}}, "in_r²SCAN+rVV10": {"geometry": {"about": "A bond here is a distance within 0.4 Å of the sum of two covalent radii, or 0.3 Å with H.", "binding": "No atom of it is within bonding distance of the surface, and it has no ordinary hydrogen bond.", "pair_that_comes_nearest_to_a_bond_ang": {"adsorbate Cl to surface Pt": 3.14}, "height_of_its_lowest_Cl_over_the_outermost_Pt_ang": 3.13, "its_most_changed_bonds_free_and_adsorbed_ang": {"Si–Cl": [[2.022, 2.027], [2.022, 2.027], [2.022, 2.027], [2.022, 2.019]]}, "largest_move_in_the_slab_but_for_H_ang": {"Pt": 0.01}, "shortest_distance_to_its_periodic_images_ang": 7.79}, "parts_of_the_energy_eV": {"straining_the_slab": 0.0, "straining_the_adsorbate": 0.0, "joining_the_two_in_those_shapes": -0.7}, "rVV10's_term_within_the_whole_eV": -0.48, "bader_charges_e": {"net_on_the_adsorbate's_atoms": 0.04}, "dipole_of_the_free_adsorbate_debye": 0.0, "work_function_clean_and_covered_eV": [5.82, 5.3], "d_band_centre_of_the_clean_site_from_the_fermi_level_eV": {"Pt": -2.36}, "vibrations": {"about": "Harmonic and unscaled. The slab is fixed. Modes against the surface are rough, and those under 100 cm⁻¹ aren't listed.", "free_per_cm": [614, 611, 611, 416, 218, 218, 218, 145, 145], "adsorbed_per_cm": [615, 586, 586, 411, 215, 215, 212, 146, 146], "change_of_zero_point_energy_on_adsorption_eV": 0.01}, "structure": {"about": "In Å, from the slab's nearest atom, with z along the outward normal.", "cell_ang": [[11.102, 0.0, 0.0], [-5.551, 9.615, 0.0], [0.0, 0.0, 28.0]], "adsorbate": ["Si 1.40 -0.83 3.79", "Cl 1.41 -2.74 3.12", "Cl -0.27 0.12 3.12", "Cl 1.40 -0.83 5.81", "Cl 3.05 0.14 3.12"], "nearest_atoms_of_the_slab": ["Pt 0.00 0.00 0.00", "Pt 2.79 0.00 0.00", "Pt 1.40 -2.42 0.00", "Pt 2.79 -4.82 -0.01", "Pt 0.00 -4.82 -0.01", "Pt -2.77 -0.01 -0.01", "Pt 5.56 -0.01 -0.01", "Pt 4.17 2.40 -0.01", "Pt -1.38 2.40 -0.01", "Pt -1.39 -2.41 0.00"]}}, "as_the_other_functionals_relaxed_it": {"rev-vdW-DF2": {"lattice_longer_by_percent": 0.7, "distance_from_its_Cl_to_Pt_ang": 3.22}, "vdW-DF2": {"lattice_longer_by_percent": 4.9, "distance_from_its_Cl_to_Pt_ang": 3.52}}, "orbital_levels_from_the_vacuum_eV": {"about": "An empty level within 1.2 eV of the vacuum is left out.", "r²SCAN+rVV10": {"free_adsorbate": {"highest_filled": -8.47, "lowest_empty": -1.39}}}, "runs_below": "They are those on the slab with its adsorbate, and any that ran out of memory. The references' had like inputs, and are left out with their warnings. The first steps were stopped after six on purpose, which the DFT code can call a failure.", "run_times": ["relaxations with a learned potential, and not DFT (69 atoms): 14 s on one shared H100.", "search for poses with the learned potential PET-MAD-S 1.6.0 and D3 (69 atoms): 653 s on 16 vCPUs (AMD EPYC).", "r²SCAN+rVV10 first steps from several poses in the DFT code, 2 runs (69 atoms): 999 to 2,032 s each on 8 vCPUs (Intel Xeon).", "r²SCAN+rVV10 relaxation, 5 runs (69 atoms): 178 to 1,157 s each on 8 vCPUs (AMD EPYC).", "r²SCAN+rVV10 forces at displaced structures, for vibrations, in the DFT code, 2 runs (69 atoms): 3,238 to 7,772 s each on 8 vCPUs (AMD EPYC).", "r²SCAN+rVV10 single point, 4 runs (69 atoms): 516 to 1,241 s each on 8 vCPUs (AMD EPYC).", "rev-vdW-DF2 relaxation, 2 runs (69 atoms): 175 to 401 s each on 8 vCPUs (AMD EPYC).", "rev-vdW-DF2 single point, 2 runs (69 atoms): 102 to 142 s each on 8 vCPUs (AMD EPYC).", "vdW-DF2 relaxation, 2 runs (69 atoms): 412 to 561 s each on 8 vCPUs (AMD EPYC).", "vdW-DF2 single point, 2 runs (69 atoms): 64 to 78 s each on 16 vCPUs (AMD EPYC)."]}